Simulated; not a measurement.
{"formula": "AgCuGa2Te2Se2", "space_group": "C2", "property": "point defect", "of": {"defect": "F on Se's site"}, "method": {"name": "HSE06 supercell at one k-point, with the atoms held where r²SCAN+rVV10 left them after a search in PBEsol, and corrected for its size", "program": "VASP 6.6.1, with our DFT code for the band gap and the permittivities, our DFT code for the step to the valence-band top, and pydefect 0.10.1 for the correction", "known_error": "Twenty donors' levels were 0.13 eV from measured ones on average, but the eight deeper than 0.1 eV were 0.3 off and the worst 1.2. Any check of this hybrid's levels against measurement, here or in the notes, used r²SCAN's step from the supercell's highest filled level to the valence-band top. None was repeated with the hybrid's own step, which is used here. That step is calculated in our DFT code, and is taken to be the same in VASP."}, "notes": ["Charges from +1 to −1 were calculated, in a supercell of 48 atoms whose images lie 11.1 Å apart. There, at one mean-value k-point, away from Γ, VASP relaxed eleven defect structures with PBEsol, and then, with r²SCAN+rVV10, the best at each charge that the defect held. A relaxation stops, often at its first step in the second functional, once it is predicted to gain under 4 meV more in the first or 8 meV in the second, and that gain is counted. One that runs out of steps may have up to 50 meV left. The size correction (after Kumagai and Oba) uses a static permittivity of 12.0 to 12.6 by axis.", "Only the nearest neighbours are listed, so longer bonds may be left out.", "The remaining notes are on the crystal's structure and ground state.", "r²SCAN+rVV10 puts Cu's and Ag's filled d levels too high, so such a compound's gap is typically 0.6 to 1.1 eV too narrow, and can close.", "With spin–orbit coupling a gap in r²SCAN+rVV10 is usually too narrow, so it needn't be nearer the real one than the gap without."], "structure": {"cell": {"a": 8.38, "b": 11.56, "c": 5.911, "beta": 134.21}, "sites": [["Ag", "2a", 0, 0, 0], ["Cu", "2b", 0, 0.7792, 0.5], ["Ga", "2a", 0, 0.5096, 0], ["Ga", "2b", 0, 0.2717, 0.5], ["Te", "4c", 0.2378, 0.6477, 0.9853], ["Se", "4c", 0.2315, 0.3855, 0.466]], "relaxed_in": "r²SCAN+rVV10", "starting_structure": "a calculated one from the Materials Project"}, "values": {"host_band_gap_eV": 1.19, "stable_charges": [1, -1], "transition_levels": [{"charges": "+1/-1", "above_valence_band_eV": 0.83, "below_conduction_band_eV": 0.36}]}, "ground_state": {"method": "r²SCAN+rVV10", "program": "our DFT code", "energy_above_hull_meV_per_atom": 34, "magnetic_order": "none"}, "notes_on_the_results": {"notes": ["VASP then ran HSE06 on four of the defect's structures and on the perfect cell, with the atoms held. Those are the states that were stable in r²SCAN or might become so, and the hybrid hasn't tested any other charge. The valence-band top is the perfect cell's highest level, moved by HSE06's own step from its k-point to the true top, and the gap of 1.2 eV is HSE06's by our DFT code. These values leave out spin–orbit coupling, which narrows the ground state's gap by 0.12 eV. The step from the perfect cell's highest filled level to the valence-band top is 0.20 eV, by two HSE06 runs in our DFT code on r²SCAN+rVV10's structures: the perfect supercell at its one k-point, and the crystal's own cell on a k-mesh. Having only one k-point shifts that level, usually downwards through the exact exchange, and counting the step from it cancels that error.", "As the Fermi level rises through the gap, the defect's charge goes from +1 to −1. (+1/−1) lies 0.83 eV above the valence-band top and 0.36 eV below the conduction-band bottom. It takes more than one electron at once (negative U), and there the charge 0 lies 0.34 eV higher.", "Counting from the valence-band top, the study from r²SCAN+rVV10's energies, in the same gap, has (+1/−1) at 0.72 eV.", "At a charge of +1, it has 2 Ga at 2.00 Å, where Se had 2 Ga at 2.45 Å, 1 Cu at 2.45 Å and 1 Ag at 2.62 Å (of which 1 Ag is now 3.77 Å away and 1 Cu is now 4.00 Å away), and lies 1.0 Å off the site, and one Cu atom has moved 0.8 Å away from the defect's site. At a charge of −1, it has 1 Ga at 1.86 Å and 1 Cu at 2.50 Å, where Se had 2 Ga at 2.45 Å, 1 Cu at 2.45 Å and 1 Ag at 2.62 Å (of which 1 Ag is now 3.11 Å away and 1 Ga is now 2.80 Å away), and lies 1.1 Å off the site, and one Ga atom has moved 0.9 Å towards the defect's site."]}, "run_times": {"this_property": ["Our DFT code, r²SCAN single point, 2 runs (8 atoms): 11 s (48 k-points) and 45 s (200 k-points) on 4 vCPUs (Intel Xeon).", "Our DFT code, r²SCAN single point with band energies, 3 runs (8 atoms): from 13 s (112 k-points, bands at 4 k-points) to 39 s (120 k-points, bands at 180 k-points) on 4 vCPUs, summing to 75 s.", "Our DFT code, HSE06 single point with band energies (8 atoms, 75 k-points, bands at 2 k-points): 1.9 min on 16 vCPUs (Intel Xeon 6975P-C).", "Our DFT code, r²SCAN DFPT Γ-point phonons, permittivity and Born charges with their ground state (8 atoms, 200 k-points, further k-points of its own for the field's response): 2.9 min on 16 vCPUs (AMD EPYC).", "pydefect, finite-size charge corrections, 16 runs: 1 to 3 s each on 4 vCPUs (AMD EPYC), summing to 29 s.", "Our DFT code, HSE06 single point of the perfect supercell for the step to the valence-band top (48 atoms, 1 k-point): 22 s on 16 vCPUs (Intel Xeon).", "Our DFT code, HSE06 single point with band edges for the step to the valence-band top (8 atoms, 125 k-points): 56 s on 16 vCPUs (Intel Xeon).", "Its runs, timed or not, include those on the perfect crystal, and the semilocal search for the defect's structures."]}}